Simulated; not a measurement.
{"formula": "C5H6O4S3", "space_group": "C2/c", "property": "effective masses", "method": {"name": "r²SCAN+rVV10 without spin–orbit coupling or phonons, as the bare bands' conductivity masses, averaged over each edge's carriers at 300 K", "program": "The DFT code and BoltzTraP2 26.3.1", "known_error": "We have no test on crystals of molecules, whose masses depend strongly on the functional, and whose real carriers often hop as small polarons."}, "notes": ["A carrier's mass is the harmonic mean over directions.", "The distance to the next band is the least at one k-point, among the states within 0.1 eV of the edge.", "Values are capped at 50 mₑ. A heavier mass is only rough, and the interpolation's noise can make it far too light.", "Coordinates of k are in the reciprocal axes of the conventional cell.", "The remaining notes are on the crystal's structure and ground state.", "In a crystal of molecules, the gap in r²SCAN+rVV10 was typically 35 to 45% narrower than by G₀W₀ in our tests."], "values": {"electron_mass_mₑ": 2.7, "electron_masses_by_direction_mₑ": {"along b": 1.4, "along c": 2.7, "normal to the bc plane": "over 50"}, "electron_density_of_states_mass_mₑ": 6.2, "effective_density_of_conduction_states_at_300_K_per_cm3": 3.8e+20, "conduction_bottom_at": "zone-boundary point k = (1, 0, −0.5)", "distance_to_the_next_conduction_band_eV": 0.0, "hole_mass_mₑ": 1.3, "hole_masses_by_direction_mₑ": {"along c": 0.76, "along b": 1.1, "normal to the bc plane": "over 50"}, "hole_density_of_states_mass_mₑ": 2.4, "effective_density_of_valence_states_at_300_K_per_cm3": 9.2e+19, "valence_top_at": "Γ", "distance_to_the_next_valence_band_eV": 0.36}, "structure": {"cell": {"a": 18.458, "b": 5.921, "c": 7.39, "beta": 92.58}, "sites": [["C", "4e", 0, 0.1848, 0.25], ["C", "8f", 0.1355, 0.2205, 0.119], ["C", "8f", 0.1697, 0.3496, 0.2772], ["H", "8f", 0.1105, 0.3352, 0.0188], ["H", "8f", 0.1778, 0.1236, 0.0546], ["H", "8f", 0.1919, 0.406, 0.6109], ["O", "8f", 0.1715, 0.2764, 0.4323], ["O", "8f", 0.2014, 0.4589, 0.7404], ["S", "4e", 0, 0.4619, 0.25], ["S", "8f", 0.0708, 0.0136, 0.1831]], "relaxed_in": "r²SCAN+rVV10", "starting_structure": "a measured one from the Crystallography Open Database"}, "ground_state": {"method": "r²SCAN+rVV10", "program": "dft", "energy_above_hull_meV_per_atom": 157, "magnetic_order": "none"}, "notes_on_the_results": {"notes": ["Electrons, whose edge lies at the zone-boundary point k = (1, 0, −0.5): 1.36 mₑ along b, 2.67 along c and 310 normal to the bc plane, with a harmonic mean of 2.70. Their density-of-states mass, with all bands and valleys, is 6.15 mₑ. At the edge's own wavevector, the next band lies 0.02 eV higher. Among the states within 0.1 eV of the edge, that vertical distance falls to zero.", "Holes, whose edge lies at Γ: 0.76 mₑ along c, 1.08 along b and 560 normal to the bc plane, with a harmonic mean of 1.34. Their density-of-states mass, with all bands and valleys, is 2.38 mₑ. At the edge's own wavevector, the next band lies 0.55 eV lower. Among the states within 0.1 eV of the edge, that vertical distance falls to about 0.36 eV.", "The remaining notes are on the crystal's structure and ground state.", "Its volume ends 5% smaller than in the measured structure from which it began. The calculation leaves out thermal and zero-point expansion."]}, "run_times": {"this_property": ["r²SCAN+rVV10 single point with band energies, 7 runs (36 atoms, 24 k-points): from 6 s (bands at 1 k-point) to 28 s (bands at 320 k-points) on 16 vCPUs, summing to 97 s.", "BoltzTraP2, band interpolation and Boltzmann transport (36 atoms, 4 bands, 657 irreducible k-points): 23 s on 4 vCPUs (AMD EPYC).", "Together these used 27 vCPU-minutes."]}}